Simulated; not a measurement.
{"formula": "MgB4", "space_group": "Pnma", "property": "point defect", "of": {"defect": "C on B's site", "site": ["B", "4c", 0.2214, 0.25, 0.8477]}, "method": {"name": "HSE06 supercell at one k-point, with the atoms held where r²SCAN left them after a search in PBEsol, and corrected for its size", "program": "VASP 6.6.1, with our DFT code for the band gap and the permittivities, and pydefect 0.10.1 for the correction", "known_error": "Twenty donors' levels were 0.13 eV from measured ones on average, but the eight deeper than 0.1 eV were 0.3 off and the worst 1.2."}, "notes": ["VASP then ran HSE06 on one of the defect's structures and on the perfect cell, with the atoms held. Those are the states that were stable in r²SCAN or might become so, and the hybrid hasn't tested any other charge. The valence-band top is the perfect cell's highest level, moved by r²SCAN's step from its k-point to the true top, and the gap of 0.7 eV is HSE06's by our DFT code.", "Only the nearest neighbours are listed, so longer bonds may be left out."], "caution": "Some of these results are doubtful; see the notes after them.", "values": {"host_band_gap_eV": 0.67, "stable_charges": [1, 0], "further_charges_may_be_stable": true, "transition_levels": [{"charges": "+1/0", "above_valence_band_eV": null, "below_conduction_band_eV": null}]}, "structure": {"cell": {"a": 5.483, "b": 4.38, "c": 7.398}, "sites": [["Mg", "4c", 0.043, 0.25, 0.1386], ["B", "4c", 0.0521, 0.25, 0.6478], ["B", "4c", 0.2214, 0.25, 0.8477], ["B", "8d", 0.1328, 0.0581, 0.4372]], "relaxed_in": "r²SCAN", "starting_structure": "a measured one from the Crystallography Open Database"}, "ground_state": {"method": "r²SCAN", "program": "our DFT code", "energy_above_hull_meV_per_atom": 0, "magnetic_order": "none"}, "notes_on_the_results": {"notes": ["Charges from +1 to −1 were calculated, in a supercell of 120 atoms whose images lie 10.2 Å apart. There, at one k-point, VASP relaxed ten defect structures with PBEsol, and then, with r²SCAN, the best at each charge that the defect held. A relaxation stops, often at its first step in the second functional, once it is predicted to gain under 4 meV more in the first or 8 meV in the second, and that gain is counted. One that runs out of steps may have up to 50 meV left. The size correction (after Kumagai and Oba) uses a static permittivity of 11 to 37 by axis. Of three sites it is on the one that is lowest at a charge of +1, by 0.54 and 1.14 eV in PBEsol. Its other charges were started only there, and on another site its levels may differ.", "As the Fermi level rises through the gap, the defect's charge goes from +1 to 0. (+1/0) isn't settled: at a charge of 0, its electron might trap itself in so polar a crystal, and no distortion that would trap it was calculated. It isn't known whether the defect can turn negative.", "Counting from the valence-band top, the study from r²SCAN's energies, in the same gap, has (+1/0) not settled.", "At a charge of +1, it has 4 B at 1.62 to 1.75 Å, where B had 4 B at 1.70 to 1.81 Å.", "The remaining notes are on the crystal's structure and ground state.", "In r²SCAN, a gap as narrow as this crystal's is often half the real one, or less."]}, "run_times": {"this_property": ["Our DFT code, r²SCAN single point (20 atoms, 48 k-points): 4 s on 4 vCPUs (AMD EPYC).", "Our DFT code, HSE06 single point with band energies (20 atoms, 108 k-points, bands at 3 k-points): 43 s on 16 vCPUs (AMD EPYC).", "Our DFT code, r²SCAN single point with band energies (20 atoms, 96 k-points, bands at 4 k-points): 9 s on 4 vCPUs (Intel Xeon).", "Our DFT code, r²SCAN DFPT Γ-point phonons, permittivity and Born charges with their ground state (20 atoms, 120 k-points, 1,568-point k-mesh for the field's response in a reduced basis): 3.5 min on 16 vCPUs (AMD EPYC).", "pydefect, finite-size charge corrections, 10 runs: 1 to 2 s each on 4 vCPUs (AMD EPYC), summing to 18 s.", "Its runs, timed or not, include those on the perfect crystal, and the semilocal search for the defect's structures."]}}